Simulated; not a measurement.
{"formula": "ZrRuAu2", "space_group": "P4/mmm", "property": "band gap", "method": {"name": "HSE06, without phonons or spin–orbit coupling, but for the values that name the coupling", "program": "dft", "known_error": "In our tests HSE06 closed several narrow gaps, of up to 0.3 eV, and an optical one of 0.75 eV. A zero can also be false where the real crystal has a lower symmetry."}, "values": {"band_gap_eV": 0.0, "band_gap_with_spin_orbit_eV": 0.0}, "structure": {"cell": {"a": 3.924, "c": 4.386}, "sites": [["Zr", "1a", 0, 0, 0], ["Ru", "1c", 0.5, 0.5, 0], ["Au", "2e", 0, 0.5, 0.5]], "relaxed_in": "r²SCAN", "starting_structure": "a calculated one from the Alexandria database"}, "ground_state": {"method": "r²SCAN", "program": "dft", "energy_above_hull_meV_per_atom": 63, "band_gap_eV": 0.0, "band_gap_with_spin_orbit_eV": 0.0, "magnetic_order": "none"}, "notes_on_the_results": {"notes": ["When HSE06 is made self-consistent with spin–orbit coupling, there is still no gap."]}, "run_times": {"this_property": ["HSE06 single point with band energies (4 atoms, 216 k-points, bands at 5 k-points): 11 s on 16 vCPUs (AMD EPYC).", "r²SCAN+SOC single point with band energies (4 atoms, 360 k-points, with a search for the band edges over many further k-points): 32 s on 4 vCPUs (AMD EPYC).", "HSE06+SOC single point with band energies (4 atoms, 216 k-points, bands at 3 k-points): 54 s on 16 vCPUs (AMD EPYC).", "Together these used 19 vCPU-minutes."]}}